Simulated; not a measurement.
{"formula": "NaY2IrO6", "space_group": "P2_1/c", "property": "magnetic ground state among collinear orders", "method": {"name": "r²SCAN", "program": "dft", "known_error": "On insulators without a U in our tests, it told rightly whether a magnet has a net moment or is an antiferromagnet in 124 of 135, missed measured ordered moments by 0.4 μB on average, and gave an order to 9 of 22 that really have none. Its competing phases and elements may have used any of our builds. Put on one zero, their energies agreed within 0.13 meV per atom in nine of ten, but about one magnetic run in fifty ended in another state."}, "notes": ["The moments are spins alone, and a site's is that within a sphere whose radius is about 0.4 of its atom's shortest bond. That holds only a third to three quarters of a 4d or 5d ion's spin.", "A label such as O1 counts that element's sites, in the structure's order.", "The values with spin–orbit coupling rest on a further run, with no atom moved and the spins started along c. All the others leave it out.", "The magnetic orders were compared without spin–orbit coupling, which is strong on Ir, and can change which is lowest."], "caution": "Some of these results are doubtful; see the notes after them.", "structure": {"cell": {"a": 5.381, "b": 5.77, "c": 9.314, "beta": 122.67}, "sites": [["Na", "2a", 0, 0, 0], ["Y", "4e", 0.2171, 0.0748, 0.7397], ["Ir", "2d", 0.5, 0, 0.5], ["O", "4e", 0.1391, 0.1738, 0.4419], ["O", "4e", 0.2659, 0.7198, 0.4208], ["O", "4e", 0.4043, 0.0666, 0.2655]], "relaxed_in": "r²SCAN", "starting_structure": "a guess, made by putting other elements into another crystal's structure, and relaxing or resizing it with learned potentials"}, "values": {"magnetic_order": "antiferromagnetic", "kind_of_order_is_decided_in_this_method": true, "net_moment_μB_per_formula_unit": 0.0, "site_moments_μB": {"Ir": [0.84, -0.84], "O1": [0.08, -0.08], "O2": [0.18, -0.18], "O3": [0.05, -0.05]}, "with_spin_orbit": {"sizes_of_spin_moments_μB": {"Ir": 0.74, "O": {"from": 0.04, "to": 0.16}}}, "without_it_on_the_same_k_points": {"sizes_of_spin_moments_μB": {"Ir": 0.84, "O": {"from": 0.05, "to": 0.18}}}, "list_of_orders": [{"order": "the ground state's order (spins opposed in all of the Ir–Ir pairs at 5.38 Å, all at 5.48 Å and none at 5.77 Å)", "energy_meV_per_magnetic_atom": -6.1}, {"order": "spins opposed in none of the Ir–Ir pairs at 5.38 Å, half at 5.48 Å and all at 5.77 Å", "energy_meV_per_magnetic_atom": -4.9}, {"order": "spins opposed in all of the Ir–Ir pairs at 5.38 Å, half at 5.48 Å and all at 5.77 Å", "energy_meV_per_magnetic_atom": -2.0}, {"order": "parallel spins", "energy_meV_per_magnetic_atom": 0}]}, "ground_state": {"method": "r²SCAN", "program": "dft", "energy_above_hull_meV_per_atom": 38}, "notes_on_the_results": {"notes": ["By their coarse meshes of k-points, the list's energies can be several meV off.", "Spins are opposed in all of the Ir–Ir pairs at 5.38 Å and in all at 5.48 Å. The spins form alternating (1 0 −2) layers, 4.3 Å apart.", "This is the lowest state found from nine collinear starts. The list's distances and energies, per Ir, are from rougher runs with fewer k-points, on the structure relaxed from parallel spins. With the full k-points, and relaxed only where that promised a gain, this state lies 6.0 meV per Ir below parallel spins. Relaxing this order promised next to no gain, so its structure is the one to which the parallel start relaxed. The list leaves out further states, from +1.7 up.", "The ground state's band edges weren't searched for again with spin–orbit coupling, so its gap with that may be too wide.", "Without a U, the gap in r²SCAN of a compound with moments on an open d shell can be several times too narrow.", "By the formula's charges, its Ir has four 5d electrons, and in an octahedron spin–orbit coupling usually leaves such an ion with no moment (J = 0). So the real crystal may well have no moments on Ir, and no order of them. In our tests K₂OsBr₆ and Ba₂YIrO₆ kept their moments even with the coupling, though both are really non-magnetic (Warzanowski et al., doi:10.1103/PhysRevB.108.125120, 2023; and Hammerath et al., arXiv:1707.06027, 2017)."]}}